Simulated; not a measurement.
{"formula": "CdSO4·H2O", "space_group": "P2_1/c", "property": "band gap", "method": {"name": "HSE06, without phonons or spin–orbit coupling, but for the values that name the coupling", "program": "dft"}, "structure": {"cell": {"a": 7.646, "b": 7.438, "c": 8.168, "beta": 122.5}, "sites": [["Cd", "4e", 0.2162, 0.2389, 0.4547], ["H", "4e", 0.2071, 0.5199, 0.6908], ["H", "4e", 0.4267, 0.0696, 0.3003], ["S", "4e", 0.2562, 0.6185, 0.2425], ["O", "4e", 0.1135, 0.7356, 0.6148], ["O", "4e", 0.1328, -0.0001, 0.7885], ["O", "4e", 0.2771, 0.098, 0.235], ["O", "4e", 0.3302, 0.5142, 0.1349], ["O", "4e", 0.4351, 0.6979, 0.4161]], "relaxed_in": "r²SCAN", "starting_structure": "a calculated one from the Materials Project"}, "values": {"band_gap_eV": 5.62, "gap_type": "direct", "valence_top_at": "Γ", "conduction_bottom_at": "Γ", "least_direct_gap_eV": 5.62, "band_gap_with_spin_orbit_eV": 5.62}, "ground_state": {"method": "r²SCAN", "program": "dft", "energy_above_hull_meV_per_atom": 0, "band_gap_eV": 4.39, "magnetic_order": "none"}, "notes_on_the_results": {"notes": ["Spin–orbit coupling doesn't change the gap in r²SCAN on this structure, and so is taken not to change HSE06's."], "on_the_method": {"known_error": "In our tests on crystals other than halides to which it gave 4 to 6 eV, HSE06 missed 14 measured band gaps by 0.4 eV on average, nearly always too narrow, and 28 edges of absorption by as much, either way."}}, "run_times": {"this_property": ["HSE06 single point with band energies (36 atoms, 20 k-points, bands at 6 k-points): 32 s on 16 vCPUs (AMD EPYC).", "r²SCAN+SOC single point with band energies (36 atoms, 3×3×3 k-mesh, with a search for the band edges over many further k-points): 35 s on 16 vCPUs (AMD EPYC).", "Together these used 18 vCPU-minutes.", "Of these, the runs added for a study of the band edges with spin–orbit coupling (methods run: r²SCAN+SOC) used 9.3 vCPU-minutes.", "A calculation may also rest on runs that weren't added for it."]}}